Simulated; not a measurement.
{"formula": "KIrF5", "space_group": "C2/c", "property": "band gap", "method": {"name": "HSE06, without phonons or spin–orbit coupling", "program": "The DFT code (and the DFT code for the ground state's spin–orbit coupling)", "known_error": "In our one test on a magnet of a 4d or 5d metal HSE06's gap was about 2 eV wider than the measured one, and in 44 magnetic insulators of 3d metals it missed by 0.7 eV on average."}, "notes": ["Whether the gap is direct is judged in the zone of the magnetic cell, which is twice as large as the crystal's primitive cell and folds its bands.", "Excitations within a partly filled d shell can absorb light far below this gap.", "Spin–orbit coupling, which is left out, may change this gap.", "An atomic sphere holds only a third to three quarters of a 4d or 5d ion's spin.", "The remaining notes are on the crystal's structure and ground state.", "The magnetic orders were compared without spin–orbit coupling, which is strong on Ir, and can change which is lowest.", "r²SCAN can choose the wrong magnetic order, or give one to a crystal that really has none."], "caution": "The crystal's structure or ground state is in some doubt; see the notes after the results.", "values": {"band_gap_eV": 2.5, "gap_type": "direct", "least_direct_gap_eV": 2.5, "band_gap_with_spin_orbit_eV": null, "sizes_of_the_largest_moments_within_atomic_spheres_μB": {"Ir": 0.52}}, "structure": {"cell": {"a": 7.581, "b": 7.656, "c": 7.387, "beta": 94.11}, "sites": [["K", "4e", 0, 0.4708, 0.25], ["Ir", "4a", 0, 0, 0], ["F", "4e", 0, 0.1026, 0.25], ["F", "8f", -0.0675, 0.2325, 0.9286], ["F", "8f", 0.2453, -0.0579, 0.489]], "relaxed_in": "r²SCAN", "starting_structure": "a calculated one from the Alexandria database"}, "ground_state": {"method": "r²SCAN", "program": "The DFT code, and the DFT code for spin–orbit coupling, in r²SCAN's locally collinear form", "energy_above_hull_meV_per_atom": 0, "band_gap_eV": 0.9, "band_gap_with_spin_orbit_eV": 0.85, "magnetic_order": "antiferromagnetic"}, "notes_on_the_results": {"notes": ["HSE06 with spin–orbit coupling isn't set up here for magnets. The change that the coupling makes in r²SCAN would leave a gap of 2.46 eV, but what it does to this partly filled shell there needn't hold in HSE06.", "The remaining notes are on the crystal's structure and ground state.", "The crystal's relaxation moved far from the starting structure.", "The two runs' gaps are 0.88 eV with the coupling and 0.92 eV without it, and the gap that is given adds that change to the ground state's own. With the coupling, single spins ended up to 22° from their starting order and axis, so its changes include that.", "With spin–orbit coupling, Ir's spin density can point many ways within each atom, and r²SCAN has no unique form for that. The run with it takes the locally collinear form, which follows the spin's direction at each point. The gap and Ir's spin can depend strongly on that choice, and on the code. The projected form, which is the DFT code's default and takes only the spin along one axis, tends to give narrower gaps, and the multicollinear form wider ones. None is known to be the most accurate."]}, "run_times": {"this_property": ["HSE06 single point with band energies (28 atoms, 3×3×3 k-mesh, bands at 8 k-points, spin-polarised): 2.0 min on 16 vCPUs (Intel Xeon)."]}}